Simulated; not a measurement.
{"formula": "Ta2Pt3S8", "space_group": "Pbam", "property": "effective masses", "method": {"name": "r²SCAN without spin–orbit coupling or phonons, as the bare bands' conductivity masses, averaged over each edge's carriers at 300 K", "program": "The DFT code and BoltzTraP2 26.3.1", "known_error": "In our tests against HSE06 with spin–orbit coupling, r²SCAN's mean masses were 8% off for the electrons of 12 semiconductors and 13% off for the holes of nine, which were mostly too light."}, "notes": ["A carrier's mass is the harmonic mean over directions.", "The distance to the next band is the least at one k-point, among the states within 0.1 eV of the edge.", "Spin–orbit coupling on its heavy atoms can change the masses markedly.", "Coordinates of k are in the reciprocal axes of the conventional cell."], "structure": {"cell": {"a": 10.618, "b": 14.634, "c": 3.46}, "sites": [["Pt", "2a", 0, 0, 0], ["Pt", "4g", 0.1416, 0.2751, 0], ["Ta", "4h", 0.199, 0.8761, 0.5], ["S", "4g", 0.0321, 0.8427, 0], ["S", "4g", 0.2204, 0.9982, 0], ["S", "4h", 0.0703, 0.372, 0.5], ["S", "4h", 0.2362, 0.7107, 0.5]], "relaxed_in": "r²SCAN", "starting_structure": "a calculated one from the Materials Project"}, "values": {"electron_mass_mₑ": 0.61, "electron_masses_by_direction_mₑ": {"along c": 0.23, "along b": 2.7, "along a": 4.2}, "electron_density_of_states_mass_mₑ": 1.1, "effective_density_of_conduction_states_at_300_K_per_cm3": 3.1e+19, "conduction_bottom_at": "zone-boundary point k = (0, 0, 0.5)", "distance_to_the_next_conduction_band_eV": 0.0, "hole_mass_mₑ": 1.3, "hole_masses_by_direction_mₑ": {"along c": 1.0, "along a": 1.2, "along b": 2.4}, "hole_density_of_states_mass_mₑ": 2.2, "effective_density_of_valence_states_at_300_K_per_cm3": 8e+19, "valence_top_at": "near k = (0.08, 0, 0)", "distance_to_the_next_valence_band_eV": 0.0}, "ground_state": {"method": "r²SCAN", "program": "dft", "energy_above_hull_meV_per_atom": 0, "magnetic_order": "none"}, "notes_on_the_results": {"notes": ["The remaining notes are on the crystal's structure and ground state.", "At its size, the gap in r²SCAN is typically 20 to 40% too narrow, by our tests, and can be under half the real one."]}, "run_times": {"this_property": ["r²SCAN single point with band energies, 7 runs (26 atoms, 60 k-points): from 10 s (bands at 1 k-point) to 57 s (bands at 320 k-points) on 16 vCPUs (AMD EPYC), summing to 4.2 min.", "BoltzTraP2, band interpolation and Boltzmann transport (26 atoms, 8 bands, 659 irreducible k-points): 11 s on 4 vCPUs (AMD EPYC).", "Together these used 68 vCPU-minutes."]}}